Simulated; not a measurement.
{"formula": "NiGa2TeO6", "space_group": "C2/c", "property": "lattice thermal conductivity", "of": {"temperature_K": 600}, "method": {"name": "the phonons' Boltzmann equation with three-phonon, four-phonon and isotope scattering but none by spins, and wave-like tunnelling between branches, on forces from r²SCAN+U", "program": "The DFT code, phono3py 4.13 and FourPhonon 1.3, with our own scripts for the force constants", "known_error": "In our test of r²SCAN near 300 K on 44 crystals that are bonded in three dimensions, it lay typically 13% above single crystals' measured values and 50% above polycrystals', and one in ten was off by a factor of 2. None of those was a metal or a magnet, or held hydrogen."}, "notes": ["The crystal is taken as perfectly ordered, and any mixing of its elements on one kind of site, as in a solid solution, would usually lower the conductivity, and greatly if their masses differ widely.", "The conductivity is a mean over directions, for the perfect lattice as it is at 0 K, whether or not that survives to this temperature.", "The force constants were fitted to the forces in 36 randomly displaced supercells, with Born charges found by perturbation theory with PBEsol+U, on the crystal as relaxed in that, with a U of 6.2 eV on Ni.", "The strongest bonds set the cubic forces' share, which says little of a loosely held atom.", "The carriers' medians are weighted by the heat that each mode carries, and that of the free path needn't be the product of the other two. These medians follow whichever modes still carry the heat, so more scattering can raise them.", "Branches are counted from the lowest at each wavevector.", "The phonons' mesh has 350 wavevectors, and a listed mode's share of the heat is that of all its equivalent wavevectors together. The modes nearest Γ also stand for the longer waves that the mesh misses, so their shares, and those of the lowest frequencies, depend on the mesh.", "Tunnelling between branches is in the conductivity, and is left out of the shares of the heat and of the medians.", "An element's sites are numbered in the order in which the structure lists them.", "The heat capacity and the diffusivity too are the vibrations' alone.", "Wavevectors q are in the reciprocal axes of the conventional cell.", "The values leave out spin–orbit coupling.", "The remaining notes are on the crystal's structure and ground state.", "In our tests on oxides of divalent Mn or Ni, the gap in r²SCAN with a U was mostly too narrow, by up to 1.8 eV.", "r²SCAN+U can choose the wrong magnetic order, or give one to a crystal that really has none."], "structure": {"cell": {"a": 10.397, "b": 8.547, "c": 5.471, "beta": 102.75}, "sites": [["Ni", "4e", 0, 0.0897, 0.25], ["Ga", "8f", 0.2136, 0.4002, 0.2669], ["Te", "4e", 0, 0.7159, 0.25], ["O", "8f", 0.0991, 0.1067, 0.638], ["O", "8f", 0.1169, 0.2355, 0.1027], ["O", "8f", 0.1661, 0.4288, 0.5644]], "relaxed_in": "r²SCAN+U (U = 2.4 eV on Ni)", "starting_structure": "a calculated one from the Alexandria database"}, "values": {"conductivity_W_per_m_K": 3.8, "conductivity_by_axis_W_per_m_K": {"a": 3.3, "b": 3.2, "c": 5.0}, "isotopically_pure_conductivity_W_per_m_K": 3.9, "conductivity_in_100_nm_grains_W_per_m_K": 3.0, "conductivity_by_axis_within_one_100_nm_grain_W_per_m_K": {"a": 2.5, "b": 2.4, "c": 4.0}, "frequency_below_which_heat_is_carried_in_100_nm_grains_cm-1": {"50%": 69, "90%": 201}, "percent_of_heat_by_the_lowest_three_branches_in_100_nm_grains": 68, "lattice_thermal_diffusivity_mm2_per_s": 1.2, "isochoric_heat_capacity_MJ_per_m3_K": 3.23, "heat_carriers": {"median_free_path_nm": 23, "median_speed_km_per_s": 2.8, "median_lifetime_ps": 7.1, "percent_of_heat_capacity_that_carries_half_the_heat": 0.65}, "frequency_below_which_heat_is_carried_cm-1": {"50%": 56, "90%": 159}, "percent_of_heat_by_frequency_cm-1": {"0 to 25": 8, "25 to 50": 32, "50 to 75": 27, "75 to 100": 12, "100 to 125": 6, "125 to 150": 4, "150 to 175": 2, "175 to 200": 1, "200 to 225": 1, "225 to 250": 1, "over 250": 5}, "percent_of_heat_by_branch": {"1": 27, "2": 30, "3": 19, "4": 4, "5": 1, "6": 2, "7 to 60": 17}, "modes_that_carry_the_most_heat": [{"branch": 3, "at": "q = (1/5, 0, 0)", "equivalent_wavevectors": 2, "frequency_cm-1": 37, "speed_km_per_s": 5.4, "lifetime_ps": 26, "percent_of_heat": 3.3}, {"branch": 2, "at": "q = (1/5, 0, 0)", "equivalent_wavevectors": 2, "frequency_cm-1": 21, "speed_km_per_s": 3.3, "lifetime_ps": 67, "percent_of_heat": 3.2}, {"branch": 3, "at": "q = (1/5, 1/5, 0)", "equivalent_wavevectors": 4, "frequency_cm-1": 54, "speed_km_per_s": 4.9, "lifetime_ps": 12, "percent_of_heat": 2.7}, {"branch": 2, "at": "q = (0, 1/5, 0)", "equivalent_wavevectors": 2, "frequency_cm-1": 27, "speed_km_per_s": 3.4, "lifetime_ps": 40, "percent_of_heat": 2.6}, {"branch": 3, "at": "q = (0, 1/5, 0)", "equivalent_wavevectors": 2, "frequency_cm-1": 38, "speed_km_per_s": 4.7, "lifetime_ps": 18, "percent_of_heat": 2.3}, {"branch": 1, "at": "q = (0, 0, 1/7)", "equivalent_wavevectors": 2, "frequency_cm-1": 26, "speed_km_per_s": 3.0, "lifetime_ps": 39, "percent_of_heat": 2.2}, {"branch": 2, "at": "q = (0, 0, 1/7)", "equivalent_wavevectors": 2, "frequency_cm-1": 29, "speed_km_per_s": 3.2, "lifetime_ps": 31, "percent_of_heat": 2.1}, {"branch": 2, "at": "q = (1/5, 1/5, 0)", "equivalent_wavevectors": 4, "frequency_cm-1": 33, "speed_km_per_s": 3.1, "lifetime_ps": 21, "percent_of_heat": 1.9}], "heat_capacity_weighted_anharmonic_linewidth_percent_of_frequency": 4.0, "cubic_forces_at_classical_thermal_displacements_percent_of_harmonic": 22, "four_phonon_percent_of_heat_carrying_phonons_scattering": 10, "tunnelling_percent_of_conductivity": 15}, "ground_state": {"method": "r²SCAN+U", "program": "dft", "energy_above_hull_meV_per_atom": 57, "magnetic_order": "antiferromagnetic"}, "notes_on_the_results": {"notes": ["The forces are those of the antiferromagnetic state that was calculated, at 0 K. Its spins then have less symmetry than the crystal, so the fit averages the force constants over their domains, and misses the harmonic forces by 0.5%. Heat that the spins carry is left out, and so is their scattering of phonons. That scattering would lower the lattice's part, above all where the spins are disordered. In our test at 300 K, MnF₂, MnO and MnTe, and NiO and Fe₂O₃ with a U, came out at 0.7 to 1.4 times their measured conductivities, but Cr₂O₃ at 3.4 times.", "The conductivity would be 10% higher without four-phonon scattering, and unchanged in the relaxation-time approximation.", "Our own correction for the longest sound waves, which phono3py's mesh samples poorly, gives 13% of the conductivity.", "The grains' walls are taken to scatter every phonon. The conductivity in grains includes 0.57 W/(m K) of tunnelling, which was calculated again with the walls' scattering added to the modes' widths. The values by axis within one grain include tunnelling.", "Tunnelling isn't calculated again for the mean values without four-phonon scattering and with one isotope of each element, but is held at 0.57 W/(m K).", "By the fitted force constants, the lowest optical mode at Γ is 78 cm⁻¹, with 58% of its kinetic energy on Ga, 22% on O (10% on O3) and 16% on Te; and the lowest mode of the waves that double the cell, at q = (1/2, 1/2, 0), is 47 cm⁻¹, with 37% of its kinetic energy on Ga, 26% on Te, 22% on O and 15% on Ni. A mode can be low because its atoms are heavy, so these shares needn't show which atom is held most loosely.", "A separate calculation of its harmonic spectrum, by frozen waves, found no imaginary mode at its own wavevectors."]}, "run_times": {"this_property": ["Drawing of randomly displaced supercells: 3 s on 4 vCPUs (Intel Xeon).", "r²SCAN+U single point, 40 runs (spin-polarised): from 27 s (120 atoms, 2 k-points) to 4.5 min (200 atoms, 4 k-points) on 16 vCPUs, summing to 77 min.", "PBEsol+U single point, 2 runs (40 atoms, spin-polarised): 10 s (24 k-points) and 54 s (96 k-points) on 16 vCPUs (Intel Xeon).", "PBEsol+U relaxation (40 atoms, 24 k-points, spin-polarised, 8 steps): 34 s on 16 vCPUs (Intel Xeon).", "PBEsol+U single point with band energies, 4 runs (40 atoms, 96 k-points, spin-polarised): from 49 s (bands at 84 k-points) to 97 s (bands at 107 k-points) on 16 vCPUs, summing to 4.2 min.", "PBEsol+U DFPT permittivity and Born charges with their ground state (40 atoms, 36 k-points, further k-points of its own for the field's response, spin-polarised): 4.8 min on 16 vCPUs (Intel Xeon).", "phono3py and FourPhonon, phonon Boltzmann transport with three-phonon scattering and randomly sampled four-phonon processes, after a fit of force constants to given forces (20 atoms, 350 three-phonon q-points): 4.6 min on 16 vCPUs (AMD EPYC).", "Together these used 25 vCPU-hours."]}}